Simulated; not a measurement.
{"formula": "Y4MgZnAl2", "space_group": "R-3m", "property": "electric field gradients and quadrupole couplings", "method": {"name": "r²SCAN", "program": "our DFT code", "known_error": "In our tests on 74 crystals, 83 quadrupole couplings of various elements lay typically 10% from the measured ones, and within 25% four times in five, though small ones can be far off."}, "notes": ["The gradients are for atoms at rest. Vzz is the tensor's principal value of largest size. A coupling is the size of eQVzz/h, for the isotope's tabulated quadrupole moment Q (Stone, IAEA, INDC(NDS)-0833, 2021). A site's number counts its element's sites in the structure's order."], "caution": "Some of these results are doubtful; see the notes after them.", "structure": {"cell": {"a": 5.142, "c": 25.196}, "sites": [["Y", "6c", 0, 0, 0.1296], ["Y", "6c", 0, 0, 0.3802], ["Mg", "3a", 0, 0, 0], ["Zn", "3b", 0, 0, 0.5], ["Al", "6c", 0, 0, 0.2549]], "relaxed_in": "r²SCAN", "starting_structure": "a calculated one from the Alexandria database"}, "values": {"sites": {"Y1": {"Vzz_1e21_V_per_m2": 0.65, "asymmetry": 0.0}, "Y2": {"Vzz_1e21_V_per_m2": -1.33, "asymmetry": 0.0}, "Mg": {"Vzz_1e21_V_per_m2": -0.29, "asymmetry": 0.0, "isotope": "25Mg", "quadrupole_coupling_size_MHz": 1.38, "highest_NQR_line_MHz": 0.413}, "Zn": {"Vzz_1e21_V_per_m2": 0.84, "asymmetry": 0.0, "isotope": "67Zn", "quadrupole_coupling_size_MHz": 2.49, "highest_NQR_line_MHz": 0.746}, "Al": {"Vzz_1e21_V_per_m2": 0.1, "asymmetry": 0.0, "Vzz_axis": "along c (towards a neighbouring Y)", "isotope": "27Al", "quadrupole_coupling_size_MHz": 0.338, "highest_NQR_line_MHz": 0.101}}}, "ground_state": {"method": "r²SCAN", "program": "our DFT code", "energy_above_hull_meV_per_atom": 0, "magnetic_order": "none"}, "repeats": [{"of": "a calculation of field gradients", "report": ["Electric field gradients at Al, by VASP in r²SCAN, for the crystal at rest. Vzz is the tensor's principal value of largest size, in 10²¹ V/m², and η its asymmetry. C_Q is the size of eQVzz/h, for ²⁷Al, which has spin 5/2 and Q = +146.6 mb. Every atom is held where it was in our DFT code's calculation of the field gradients.", "Al: Vzz = +0.107 along c (towards a neighbouring Y) and η = 0, so ²⁷Al has C_Q = 0.381 MHz and its highest NQR line at 0.114 MHz.", "Vzz at other sites: Y1 +0.65, Y2 −1.28, Mg −0.32, Zn +0.67.", "In our tests in r²SCAN, gradients of under 10²¹ V/m² differed between the two codes by 0.09 × 10²¹ or more at one site in ten.", "The number of sites follows from the structure, which the repeat holds, so it isn't checked."]}], "notes_on_the_results": {"notes": ["By Löwdin's projections, Al's p orbital along the axis of Vzz holds 0.93 electrons, and the two across it 0.94 each on average. These counts move charge from anions to cations, so they compare only between sites with like neighbours, and to about 0.03 electron. In our tests an imbalance of under 0.2 electron followed the gradient poorly.", "At Y1, Y2, Mg and Zn, a coarser mesh of k-points may change the gradient by up to a quarter, or by 0.04 × 10²¹ V/m² where it is small."]}, "run_times": {"this_property": ["Our DFT code, r²SCAN single point with electric field gradients, 2 runs (8 atoms): 7 s (1,323 k-points) and 10 s (2,048 k-points) on 16 vCPUs (AMD EPYC).", "Our DFT code, r²SCAN single point (8 atoms, 500 k-points): 15 s on 4 vCPUs (AMD EPYC).", "Together these used 5.5 vCPU-minutes."]}}